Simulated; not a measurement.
{"formula": "InSb", "space_group": "P6_3mc", "property": "Pockels effect", "method": {"name": "r²SCAN perturbation theory for χ⁽²⁾, the Raman tensors and the Born charges, and r²SCAN+rVV10 finite displacements for the vibrations at Γ, in a clamped cell at 0 K and at low optical frequency", "program": "The DFT code, with our own scripts for combining those by Veithen, Gonze and Ghosez's formula", "known_error": "The error of these figures isn't known, since our tests against measurement counted no such run."}, "notes": ["The remaining notes are on the crystal's structure and ground state.", "A real form can lie above another if it is made at high pressure or temperature. DFT can also misrank two forms, as r²SCAN puts rutile above anatase, and hcp Co above bcc.", "With spin–orbit coupling a gap in r²SCAN+rVV10 is usually too narrow, so it needn't be nearer the real one than the gap without."], "caution": "Some of these results are doubtful; see the notes after them.", "values": {"largest_r_pm_per_V": null, "largest_n3r_pm_per_V": null, "largest_n3r_over_the_permittivity_along_the_field_pm_per_V": null}, "structure": {"cell": {"a": 4.598, "c": 7.575}, "sites": [["In", "2b", "1/3", "2/3", 0], ["Sb", "2b", "1/3", "2/3", 0.3738]], "relaxed_in": "r²SCAN+rVV10", "starting_structure": "a calculated one from the Materials Project"}, "ground_state": {"method": "r²SCAN+rVV10", "program": "dft", "energy_above_hull_meV_per_atom": 9, "magnetic_order": "none"}, "notes_on_the_results": {"notes": ["This run failed a check, so its figures are only in these notes, as calculated, and aren't given as values. In r²SCAN+rVV10 the gap is only 0.13 eV, which is too small for us to rely on a response of third order. In r²SCAN+rVV10 the least direct gap is only 0.13 eV, which is too small for us to rely on a response of third order. The program's own bound on the numerical error of its third-order response, in r²SCAN, stayed over a quarter of the largest entry on the meshes that were tried. In r²SCAN+rVV10 the least direct gap is only 0.13 eV, which is too small for us to rely on the response to a field.", "The electrons' response keeps r²SCAN's own gap, which is about 0.1 eV on its k-mesh, though a mesh can miss the band edges. The cell is clamped, as above its acoustic resonances, so the part that a piezoelectric strain adds is left out.", "r in pm/V, with its electrons' and its ions' parts in brackets, and x along a and z along c: r₃₃ = −19.2 (−21.1, +1.89), r₁₃ = −15.3 (−12.1, −3.17), r₅₁ = −13.3 (−11.9, −1.34), and symmetry gives the rest.", "The largest coefficient for any polarisation of the light and direction of the field is 21.9 pm/V, for light polarised at θ = 39° from z, at any φ, and a field at θ = 36° and at the light's φ. The clamped permittivity along that field is 16.9.", "Of that coefficient, taken as positive, the electrons give +21.0 pm/V and the ions +0.89. The ions' largest parts come from the vibrations at 179 cm⁻¹ (+0.78 pm/V, with its kinetic energy 51% on In and 49% on Sb) and 177 cm⁻¹ (+0.11 pm/V, with 51% on In and 49% on Sb).", "The electrons' refractive index n at low frequency is 3.856 for light polarised across c and 3.881 along it. A field E changes the refractive index n by −n³rE/2.", "The product n³r reaches 1271 pm/V, for about the same light and field as r.", "The ratio of n³r to the clamped permittivity along the field reaches 75.1 pm/V, for about the same light and field as r.", "The k-points, the basis and the real-space grids leave an error of up to about 45% of the largest entry of χ⁽²⁾ or of the Raman tensors. That is the program's own bound, whose part from the k-points was 2 to 25 times the true error in our tests.", "Spin–orbit coupling, which this response leaves out, closes the crystal's calculated gap, and if it closes the real one these values don't hold.", "The remaining notes are on the crystal's structure and ground state.", "The crystal lies 9 meV per atom above another structure of this formula, a measured one (COD 1538815) in space group F-43m.", "In r²SCAN+rVV10, a gap as narrow as this crystal's is often half the real one, or less."]}, "run_times": {"this_property": ["r²SCAN DFPT Raman tensors and χ⁽²⁾ with their ground state, 2 runs (4 atoms, 1,568-point k-mesh for the field's response in a reduced basis): 15 min (196 k-points) and 24 min (75 k-points) on 16 vCPUs.", "r²SCAN+rVV10 finite-difference Γ-point phonons with their ground state (4 atoms, 320 k-points): 27 s on 16 vCPUs (AMD EPYC).", "r²SCAN DFPT permittivity and Born charges with their ground state (4 atoms, 320 k-points, 3,240-point k-mesh for the field's response in a reduced basis): 4.2 min on 4 vCPUs (AMD EPYC).", "Together these used 11 vCPU-hours."]}}